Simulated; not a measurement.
{"formula": "KVO2(IO3)2", "space_group": "P2_1/c", "property": "effective masses", "method": {"name": "r²SCAN without spin–orbit coupling or phonons, as the bare bands' conductivity masses, averaged over each edge's carriers at 300 K", "program": "The DFT code and BoltzTraP2 26.3.1"}, "notes": ["A carrier's mass is the harmonic mean over directions.", "The distance to the next band is the least at one k-point, among the states within 0.1 eV of the edge.", "Values are capped at 50 mₑ. A heavier mass is only rough, and the interpolation's noise can make it far too light.", "Coordinates of k are in the reciprocal axes of the conventional cell.", "The remaining notes are on the crystal's structure and ground state.", "In a chromate or an alkali metal's vanadate, the gap in r²SCAN can be too wide, as four were by 15 to 23% in our tests."], "caution": "Some of these results are doubtful; see the notes after them.", "structure": {"cell": {"a": 9.475, "b": 5.212, "c": 16.266, "beta": 110}, "sites": [["K", "4e", 0.0839, 0.2232, 0.4082], ["V", "4e", 0.2977, 0.721, 0.3128], ["I", "4e", 0.225, 0.2248, 0.1781], ["I", "4e", 0.4382, 0.681, 0.0719], ["O", "4e", 0.0716, 0.2369, 0.0777], ["O", "4e", 0.1535, 0.5494, 0.7242], ["O", "4e", 0.1578, 0.0339, 0.7396], ["O", "4e", 0.2607, 0.6774, 0.4022], ["O", "4e", 0.2991, 0.6907, 0.1253], ["O", "4e", 0.3804, 0.1237, 0.5169], ["O", "4e", 0.3953, 0.0593, 0.3366], ["O", "4e", 0.4513, 0.5634, 0.3207]], "relaxed_in": "r²SCAN", "starting_structure": "a measured one from the Crystallography Open Database"}, "values": {"electron_mass_mₑ": 4.8, "electron_masses_by_direction_mₑ": {"along b": 1.9, "at 4° from c": 14, "at 4° from the normal to the bc plane": "over 50"}, "electron_density_of_states_mass_mₑ": 6.0, "effective_density_of_conduction_states_at_300_K_per_cm3": 3.7e+20, "conduction_bottom_at": "zone-boundary point k = (0.5, 0, 0)", "distance_to_the_next_conduction_band_eV": 0.0, "hole_mass_mₑ": 23, "hole_masses_by_direction_mₑ": {"along b": 9.0, "at 7° from c": "over 50", "at 7° from the normal to the bc plane": "over 50"}, "hole_density_of_states_mass_mₑ": 21, "effective_density_of_valence_states_at_300_K_per_cm3": 2.4e+21, "valence_top_at": "near k = (0.4, 0.29, −0.22)", "distance_to_the_next_valence_band_eV": 0.0}, "ground_state": {"method": "r²SCAN", "program": "dft", "energy_above_hull_meV_per_atom": 0, "magnetic_order": "none"}, "notes_on_the_results": {"notes": ["Electrons, whose edge lies at the zone-boundary point k = (0.5, 0, 0): 1.87 mₑ along b, 14.5 at 4° from c and 63 at 4° from the normal to the bc plane, with a harmonic mean of 4.83. Their density-of-states mass, with all bands and valleys, is 5.98 mₑ. At the edge's own wavevector, the next band lies 0.06 eV higher. Among the states within 0.1 eV of the edge, that vertical distance falls to zero.", "Holes, whose edge lies at a point near k = (0.4, 0.29, −0.22): 9.03 mₑ along b, 81 at 7° from c and 130 at 7° from the normal to the bc plane, with a harmonic mean of 23.0. Their density-of-states mass, with all bands and valleys, is 21.0 mₑ. At the edge's own wavevector, the next band lies 0.01 eV lower. Among the states within 0.1 eV of the edge, that vertical distance falls to zero.", "A check of the slopes at some points suggests that the interpolation makes the holes about 11% too heavy."], "on_the_method": {"known_error": "We have no test on bands as narrow as its electrons' and holes', whose masses depend strongly on the functional, and whose real carriers often hop as small polarons."}}, "run_times": {"this_property": ["r²SCAN single point with band energies, 6 runs (48 atoms, 18 k-points): from 11 s (bands at 1 k-point) to 3.6 min (bands at 156 k-points) on 16 vCPUs, summing to 9.5 min.", "BoltzTraP2, band interpolation and Boltzmann transport (48 atoms, 16 bands, 294 irreducible k-points): 5 s on 4 vCPUs (AMD EPYC).", "Together these used 2.5 vCPU-hours."]}}